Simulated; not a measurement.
{"formula": "Y3Ir2Pd", "space_group": "Cmmm", "property": "Mössbauer parameters", "of": {"nucleus": "193Ir"}, "method": {"name": "r²SCAN", "program": "dft", "known_error": "These runs use's own PAW data, which differ from the ground state's."}, "notes": ["Spin–orbit coupling is left out, which can move the gradients at and beside Ir. In our tests it moved some heavy elements' by next to nothing, and Bi's in Bi₂Se₃ by over half."], "values": {"sites": {"Ir": {"isomer_shift_mm_per_s": 1.64, "quadrupole_splitting_mm_per_s": -1.04, "Vzz_1e21_V_per_m2": -6.64, "asymmetry": 0.28, "Vzz_axis": "along c"}}}, "structure": {"cell": {"a": 4.926, "b": 14.773, "c": 3.357}, "sites": [["Y", "2a", 0, 0, 0], ["Y", "4i", 0, 0.3296, 0], ["Ir", "4j", 0, 0.1648, 0.5], ["Pd", "2c", 0.5, 0, 0.5]], "relaxed_in": "r²SCAN", "starting_structure": "a calculated one from the Alexandria database"}, "ground_state": {"method": "r²SCAN", "program": "dft", "energy_above_hull_meV_per_atom": 7, "magnetic_order": "none"}, "notes_on_the_results": {"notes": ["The parameters are for atoms at rest. Velocities are for the γ ray of 73 keV. The splitting has the sign of eQVzz, for the ground level's tabulated quadrupole moment Q of +751 mb (Stone, IAEA, INDC(NDS)-0833, 2021).", "By Löwdin's projections in the DFT code, Ir's d orbitals hold 8.16 electrons, and dxy + dx²−y² − (dxz + dyz)/2 − dz² is +0.07, with z along the axis of Vzz. These counts move charge from anions to cations, so they compare only between sites with like neighbours, and to about 0.03 electron. A positive imbalance makes Vzz more positive, but uneven p orbitals, which aren't counted, often outweigh it.", "The isomer shift is against Ir metal, from the density at the nucleus by a straight line that is fitted to the measured shifts of 7 sites. So few sites make the known error itself unsure, and five of them are complex ions, which we calculated in salts of our own choice."]}, "run_times": {"this_property": ["r²SCAN single point with electric field gradients (6 atoms, 3,264 k-points): 3.2 min on 4 vCPUs (Intel Xeon).", "r²SCAN single point with electric field gradients on a coarser k-mesh as a check (6 atoms, 1,404 k-points): 47 s on 4 vCPUs (Intel Xeon).", "r²SCAN single point (6 atoms, 720 k-points): 17 s on 4 vCPUs (AMD EPYC).", "Together these used 17 vCPU-minutes."]}}